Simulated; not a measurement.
{"formula": "Al4CON2", "space_group": "I-42m", "property": "surface energy and band edges", "of": {"face": "(1 0 1)", "terminations": ["O, with Al at 0.50 Å beneath it as cut", "Al, with N at 0.48 Å beneath it as cut"]}, "method": {"name": "r²SCAN on a slab", "program": "dft"}, "notes": ["The cut breaks 9.1 Al–N (1.90 Å) and 9.1 Al–O (1.96 Å) bonds per nm², for the two new faces together.", "The slab's two sides differ, so its energy and stress are their means, and any pair of numbers is in the order of the terminations.", "The slab is bare and stoichiometric. A learned potential (PET-OMat) chose its cut.", "The remaining notes are on the crystal's structure and ground state.", "The gap in r²SCAN is typically 20 to 30% too narrow, by our tests."], "caution": "Some of these results are doubtful; see the notes after them.", "values": {"mean_surface_energy_J_per_m2": null, "ionisation_energy_eV": null, "electron_affinity_eV": null}, "structure": {"cell": {"a": 4.391, "c": 8.96}, "sites": [["Al", "8i", 0.2441, 0.2441, 0.1277], ["C", "2a", 0, 0, 0], ["O", "2b", 0, 0, 0.5], ["N", "4d", 0, 0.5, 0.25]], "relaxed_in": "r²SCAN", "starting_structure": "a calculated one from the Alexandria database", "slab": {"atoms": 40, "thickness_A": 19.7, "surface_cell": {"a": 4.39, "b": 5.45, "gamma": 113.8}}}, "ground_state": {"method": "r²SCAN", "program": "dft", "energy_above_hull_meV_per_atom": 72, "magnetic_order": "none"}, "notes_on_the_results": {"notes": ["As cut, the slab has an electric field inside, from a polar cut or from charge that passes between its sides, and it wasn't relaxed. Another termination of this face needn't have one. Such a field tilts a slab's levels, and makes its energy depend on its thickness. So its figures are unreliable, and none is given as a value."], "on_the_method": {"known_error": "None applies, since it gives no value."}}, "run_times": {"this_property": ["The learned potential PET-OMat, first guess at the structure, which DFT may not use (8 atoms): 9 s on 4 vCPUs (Intel Xeon).", "The learned potential PET-OMat, screening and relaxations of candidate slabs, 4 runs (at most 128 atoms): from 54 s (1 face) to 4.7 min (13 faces) on 16 vCPUs, summing to 7.9 min.", "r²SCAN single point, 16 runs: from 7 s (48 atoms, 16 k-points, cell with vacuum) to 1.8 min (80 atoms, 70 k-points, cell with vacuum) on 16 vCPUs, summing to 8.0 min.", "r²SCAN single point, 12 runs: from 5 s (8 atoms, 128 k-points) to 87 s (8 atoms, 2,210 k-points) on 4 vCPUs (AMD EPYC), summing to 5.0 min.", "r²SCAN relaxation in a fixed cell, 8 runs (cell with vacuum): from 10 s (32 atoms, 9 k-points, 5 steps) to 40 s (88 atoms, 8 k-points, 5 steps) on 16 vCPUs (AMD EPYC), summing to 2.6 min.", "r²SCAN single point with band energies, 4 runs (cell with vacuum): from 16 s (48 atoms, 16 k-points, bands at 24 k-points) to 51 s (88 atoms, 10 k-points, bands at 21 k-points) on 16 vCPUs (AMD EPYC), summing to 2.7 min.", "r²SCAN single point with band energies, 2 runs (8 atoms, bands at 1 k-point): 5 s (147 k-points) and 5 s (75 k-points) on 4 vCPUs (AMD EPYC).", "HSE06 single point with band energies (8 atoms, 147 k-points, bands at 3 k-points): 8 s on 16 vCPUs (AMD EPYC).", "HSE06 single point, 4 runs (cell with vacuum): from 18 s (32 atoms, 9 k-points) to 42 s (48 atoms, 6 k-points) on 16 vCPUs (AMD EPYC), summing to 2.2 min.", "Together these used 6.6 vCPU-hours.", "These runs were for 6 cuts of its faces together."]}}